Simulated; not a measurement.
{"formula": "ScNi4Ag", "space_group": "F-43m", "property": "magnetic moments under pressure", "method": {"name": "r²SCAN, from cells of slightly less and more volume with the shape and atoms relaxed, at 0 K", "program": "dft", "known_error": "In our tests of r²SCAN on three strongly magnetic metals, the net moment's fall with pressure was within 12% of the measured one in two of them, but three times too small in YFe₂, and in 29 crystals whose d ln m/d ln V was 1 or more, another meta-GGA found no magnetic order in half, and typically differed by a factor of two in the rest."}, "caution": "The crystal's structure or ground state is in some doubt; see the notes after the results.", "structure": {"cell": {"a": 6.771}, "sites": [["Sc", "4a", 0, 0, 0], ["Ni", "16e", 0.6247, 0.6247, 0.6247], ["Ag", "4c", 0.25, 0.25, 0.25]], "relaxed_in": "r²SCAN", "starting_structure": "a calculated one from the Open Quantum Materials Database"}, "values": {"log_moment_slope_with_log_volume": 2.12, "hydrostatic_bulk_modulus_GPa": 165}, "ground_state": {"method": "r²SCAN", "program": "dft", "energy_above_hull_meV_per_atom": 1, "magnetic_order": "ferromagnetic"}, "notes_on_the_results": {"notes": ["With 2% less and more volume (steps of 0.02 in ln V), and the shape and atoms relaxed, in the same magnetic order, the pressure changes by +3.45 and −3.14 GPa, which is a bulk modulus of 165 GPa.", "The integral of the spin density's size, which is 0.31 μB per atom, changes by −4.70% when squeezed and by +3.78% when stretched, so d ln m/d ln V is 2.12. The net moment changes by −0.040 and +0.028 μB per formula unit.", "The remaining notes are on the crystal's structure and ground state.", "DFT often gives a metal weak moments that the real one lacks, so this one's may not be real."]}, "run_times": {"this_property": ["r²SCAN relaxation in a fixed cell, 3 runs (6 atoms, 11×11×11 k-mesh, spin-polarised): from 10 s (1 step) to 14 s (2 steps) on 16 vCPUs (AMD EPYC), summing to 37 s."]}}